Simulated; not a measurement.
{"formula": "Co2TiSi", "space_group": "Fm-3m", "property": "phonon-limited electrical resistivity", "method": {"name": "An attempt at harmonic phonons and their coupling to each spin's electrons by linear response in PBEsol, without spin–orbit coupling, and then at the Boltzmann equation with the spins held as they came out, whose result our own script scales to the converged plasma energies", "program": "dft"}, "notes": ["Magnons and disorder of the spins are left out. They add to the resistivity and mix the two spins' currents, the more so the nearer the ordering temperature is, which isn't calculated here.", "These numbers are for spins that are held in order, which can itself make directions differ. If the real crystal orders only below 300 K, or not at all, then at 300 K its current isn't polarised, and any disordered moments may scatter more than the phonons do.", "It's in PBEsol since we don't run r²SCAN's linear response on magnets.", "The remaining notes are on the crystal's structure and ground state.", "r²SCAN can give a metal moments that are too large, or that the real one lacks, and can choose the wrong order."], "caution": "Some of these results are doubtful; see the notes after them.", "values": {"resistivity_300K_microohm_cm": null}, "structure": {"cell": {"a": 5.714}, "sites": [["Co", "8c", 0.25, 0.25, 0.25], ["Ti", "4a", 0, 0, 0], ["Si", "4b", 0.5, 0.5, 0.5]], "relaxed_in": "r²SCAN", "starting_structure": "a calculated one from the Materials Project"}, "measured": ["The measured Curie temperature is 380 K, by SQUID magnetometry, on a polycrystal (Barth et al., arXiv:0907.3562, 2009)."], "ground_state": {"method": "r²SCAN", "program": "dft", "energy_above_hull_meV_per_atom": 0, "magnetic_order": "ferromagnetic"}, "notes_on_the_results": {"notes": ["No value is given. Its Fermi surface has features that are too fine for the mesh. There were 4 runs, in which the phonons' mesh, the k-points and the Fermi surface's mesh stood for supercells of the following widths. At 12, 36 and 96 Å, the Fermi surface wasn't well resolved. At 12, 36 and 129 Å, the same happened. At 12, 36 and 169 Å, the same happened. At 12, 36 and 225 Å, the same happened. No larger mesh was tried, by our limits on a calculation's memory and time.", "The run's numbers follow all the same. They may be far off.", "The DFT code relaxed the crystal again in PBEsol, starting from the ground state's magnetic order, where its volume is 1.6% smaller. The moments within its atoms' spheres are 20% below the ground state's, and its net moment is 1.97 μB per formula unit, against the ground state's 2.00. Linear response gave its harmonic phonons and their coupling to each spin's electrons, on a mesh that stands for a supercell 12 Å wide.", "With the spins held as they came out, the Boltzmann equation gives a perfect crystal 41.2 μΩ cm from phonons at 300 K. The mean free path, weighted by the current, is 5.93 nm.", "Carriers, in PBEsol: those of the majority spin have a plasma energy of 2.74 eV and 0.25 states per eV per atom, with λ = 0.27 and λ_tr = 0.30. Those of the minority have a plasma energy of 0.18 eV and 0.045 states per eV per atom, in pockets too small for the mesh. λ_tr counts each collision by how much it turns the current.", "The current's spin polarisation isn't settled on the Fermi surface's mesh, and is left out.", "By Drude's formula, the resistivity is scaled from the plasma energies on the Fermi surface's mesh to the converged ones. On half as many points along each axis of that mesh, it differs by under 1%. For any spin that carries much of the current, the full mesh's density of states is within 3% of the converged one. These numbers are from the run at 12, 36 and 225 Å. The phonons were calculated directly at none of the wavevectors that would double the primitive cell, so an instability there could be missed."], "on_the_method": {"known_error": "It leaves out magnons and disorder of the spins, and in our tests it gave 0.24 to 0.79 times the measured resistivities of seven magnets that are ordered at 300 K, and Fe's current a polarisation of 21%, against 77% measured in a film (arXiv:2412.20531). Those runs had passed the checks that this one failed."}}, "run_times": {"this_property": ["PBEsol single point (4 atoms, 6×6×6 k-mesh, spin-polarised): 4 s on 4 vCPUs (AMD EPYC).", "PBEsol relaxation, 2 runs (4 atoms, spin-polarised): 8 s (9×9×9 k-mesh, 5 steps) and 16 s (17×17×17 k-mesh, 4 steps) on 4 vCPUs (AMD EPYC).", "PBEsol DFPT electron–phonon coupling with its ground state and Boltzmann resistivity (4 atoms, 9×9×9 k-mesh, 3×3×3 q-mesh, 24×24×24 fine k- and q-mesh, spin-polarised): 5.1 min on 16 vCPUs (AMD EPYC).", "PBEsol DFPT electron–phonon coupling with its ground state and Boltzmann resistivity, 3 runs (4 atoms, 9×9×9 k-mesh, 3×3×3 q-mesh, spin-polarised): from 3.9 min (32×32×32 fine k- and q-mesh) to 31 min (56×56×56 fine k- and q-mesh) on 60 vCPUs (Intel Xeon), summing to 42 min.", "Together these used 43 vCPU-hours."]}}